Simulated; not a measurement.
{"formula": "C4H14Br4N2Pb", "space_group": "P-1", "property": "electric field gradients and quadrupole couplings", "method": {"name": "r²SCAN+rVV10", "program": "dft", "known_error": "In our tests on 74 crystals, 83 quadrupole couplings of various elements lay typically 10% from the measured ones, and within 25% four times in five, though small ones can be far off."}, "notes": ["The gradients are for atoms at rest. Vzz is the tensor's principal value of largest size. A coupling is the size of eQVzz/h, for the isotope's tabulated quadrupole moment Q (Stone, IAEA, INDC(NDS)-0833, 2021). A site's number counts its element's sites in the structure's order.", "Spin–orbit coupling is left out, which can move the gradients at and beside Pb. In our tests it moved some heavy elements' by next to nothing, and Bi's in Bi₂Se₃ by over half.", "We haven't compared a gradient at Pb1 and Pb2 with measurement, so the known error doesn't cover it.", "Our tests had no ²H, and no ¹⁴N in a molecule. Where water or a CH₃, NH₃ or NH₄ group turns, a measured coupling is an average, and can be far smaller.", "The remaining notes are on the crystal's structure and ground state.", "Without spin–orbit coupling, the gap in r²SCAN+rVV10 of a halide of Tl or Pb is typically about 10% too narrow.", "With spin–orbit coupling a gap in r²SCAN+rVV10 is usually too narrow, so it needn't be nearer the real one than the gap without."], "caution": "Some of these results are doubtful; see the notes after them.", "structure": {"cell": {"a": 7.983, "b": 8.365, "c": 10.508, "alpha": 78.48, "beta": 70.29, "gamma": 89.08}, "sites": [["N", "2i", 0.0865, 0.4929, 0.7442], ["N", "2i", 0.3509, 0.9966, 0.2641], ["H", "2i", 0.0285, 0.4693, 0.2754], ["H", "2i", 0.0743, 0.3673, 0.7712], ["H", "2i", 0.0918, 0.5397, 0.8263], ["H", "2i", 0.1325, 0.734, 0.5108], ["H", "2i", 0.2127, 0.8001, 0.6296], ["H", "2i", 0.2217, 0.947, 0.2948], ["H", "2i", 0.2583, 0.4647, 0.551], ["H", "2i", 0.3443, 0.1209, 0.2342], ["H", "2i", 0.3631, 0.5318, 0.6574], ["H", "2i", 0.3624, 0.034, 0.4509], ["H", "2i", 0.4268, 0.9515, 0.1797], ["H", "2i", 0.4495, 0.7097, 0.3589], ["H", "2i", 0.4291, -0.0092, 0.6744], ["H", "2i", 0.4734, 0.2394, 0.5163], ["Pb", "1a", 0, 0, 0], ["Pb", "1e", 0.5, 0.5, 0], ["C", "2i", 0.2419, 0.7231, 0.5525], ["C", "2i", 0.2495, 0.5471, 0.6211], ["C", "2i", 0.4202, 0.7817, 0.4395], ["C", "2i", 0.4324, 0.9623, 0.3748], ["Br", "2i", 0.0635, 0.1137, 0.6966], ["Br", "2i", 0.2138, 0.7077, 0.9406], ["Br", "2i", 0.2925, 0.3885, 0.3002], ["Br", "2i", 0.3343, 0.206, 0.9478]], "relaxed_in": "r²SCAN+rVV10", "starting_structure": "a measured one from the Crystallography Open Database"}, "values": {"sites": {"N1": {"Vzz_1e21_V_per_m2": 1.52, "asymmetry": 0.35, "isotope": "14N", "quadrupole_coupling_size_MHz": 0.752, "highest_NQR_line_MHz": 0.629}, "N2": {"Vzz_1e21_V_per_m2": 1.47, "asymmetry": 0.33, "isotope": "14N", "quadrupole_coupling_size_MHz": 0.728, "highest_NQR_line_MHz": 0.606}, "H1": {"Vzz_1e21_V_per_m2": 2.65, "asymmetry": 0.02, "isotope": "2H", "quadrupole_coupling_size_MHz": 0.183, "highest_NQR_line_MHz": 0.138}, "H2": {"Vzz_1e21_V_per_m2": 2.94, "asymmetry": 0.02, "isotope": "2H", "quadrupole_coupling_size_MHz": 0.203, "highest_NQR_line_MHz": 0.153}, "H3": {"Vzz_1e21_V_per_m2": 2.96, "asymmetry": 0.02, "isotope": "2H", "quadrupole_coupling_size_MHz": 0.204, "highest_NQR_line_MHz": 0.154}, "H4": {"Vzz_1e21_V_per_m2": 2.63, "asymmetry": 0.05, "isotope": "2H", "quadrupole_coupling_size_MHz": 0.182, "highest_NQR_line_MHz": 0.139}, "H5": {"Vzz_1e21_V_per_m2": 2.64, "asymmetry": 0.05, "isotope": "2H", "quadrupole_coupling_size_MHz": 0.182, "highest_NQR_line_MHz": 0.139}, "H6": {"Vzz_1e21_V_per_m2": 2.69, "asymmetry": 0.02, "isotope": "2H", "quadrupole_coupling_size_MHz": 0.186, "highest_NQR_line_MHz": 0.14}, "H7": {"Vzz_1e21_V_per_m2": 2.61, "asymmetry": 0.07, "isotope": "2H", "quadrupole_coupling_size_MHz": 0.18, "highest_NQR_line_MHz": 0.139}, "H8": {"Vzz_1e21_V_per_m2": 2.91, "asymmetry": 0.02, "isotope": "2H", "quadrupole_coupling_size_MHz": 0.201, "highest_NQR_line_MHz": 0.152}, "H9": {"Vzz_1e21_V_per_m2": 2.62, "asymmetry": 0.08, "isotope": "2H", "quadrupole_coupling_size_MHz": 0.181, "highest_NQR_line_MHz": 0.139}, "H10": {"Vzz_1e21_V_per_m2": 2.63, "asymmetry": 0.08, "isotope": "2H", "quadrupole_coupling_size_MHz": 0.182, "highest_NQR_line_MHz": 0.14}, "H11": {"Vzz_1e21_V_per_m2": 2.95, "asymmetry": 0.02, "isotope": "2H", "quadrupole_coupling_size_MHz": 0.204, "highest_NQR_line_MHz": 0.154}, "H12": {"Vzz_1e21_V_per_m2": 2.66, "asymmetry": 0.04, "isotope": "2H", "quadrupole_coupling_size_MHz": 0.184, "highest_NQR_line_MHz": 0.139}, "H13": {"Vzz_1e21_V_per_m2": 2.64, "asymmetry": 0.08, "isotope": "2H", "quadrupole_coupling_size_MHz": 0.182, "highest_NQR_line_MHz": 0.141}, "H14": {"Vzz_1e21_V_per_m2": 2.66, "asymmetry": 0.04, "isotope": "2H", "quadrupole_coupling_size_MHz": 0.184, "highest_NQR_line_MHz": 0.14}, "Pb1": {"Vzz_1e21_V_per_m2": -10.8, "asymmetry": 0.31}, "Pb2": {"Vzz_1e21_V_per_m2": -12.8, "asymmetry": 0.34}, "C1": {"Vzz_1e21_V_per_m2": -0.78, "asymmetry": 0.89}, "C2": {"Vzz_1e21_V_per_m2": 4.09, "asymmetry": 0.21}, "C3": {"Vzz_1e21_V_per_m2": 0.9, "asymmetry": 0.96}, "C4": {"Vzz_1e21_V_per_m2": 4.09, "asymmetry": 0.18}, "Br1": {"Vzz_1e21_V_per_m2": 8.6, "asymmetry": 0.37, "Vzz_axis": "at 76° to the line to its nearest atom, an H", "isotope": "79Br", "quadrupole_coupling_size_MHz": 64.2, "highest_NQR_line_MHz": 32.8}, "Br2": {"Vzz_1e21_V_per_m2": 15.6, "asymmetry": 0.47, "Vzz_axis": "at 83° to the line to its nearest atom, an H", "isotope": "79Br", "quadrupole_coupling_size_MHz": 116, "highest_NQR_line_MHz": 60.2}, "Br3": {"Vzz_1e21_V_per_m2": 7.4, "asymmetry": 0.43, "Vzz_axis": "at 84° to the line to its nearest atom, an H", "isotope": "79Br", "quadrupole_coupling_size_MHz": 55.3, "highest_NQR_line_MHz": 28.5}, "Br4": {"Vzz_1e21_V_per_m2": 16.3, "asymmetry": 0.41, "Vzz_axis": "at 87° to the line to its nearest atom, an H", "isotope": "79Br", "quadrupole_coupling_size_MHz": 122, "highest_NQR_line_MHz": 62.6}}}, "ground_state": {"method": "r²SCAN+rVV10", "program": "dft", "energy_above_hull_meV_per_atom": 49, "magnetic_order": "none"}, "notes_on_the_results": {"notes": ["By Löwdin's projections, Br1's p orbital along the axis of Vzz holds 1.79 electrons, and the two across it 1.90 each on average; Br2's p orbital along the axis of Vzz holds 1.70 electrons, and the two across it 1.91 each on average; Br4's p orbital along the axis of Vzz holds 1.70 electrons, and the two across it 1.91 each on average. These counts move charge from anions to cations, so they compare only between sites with like neighbours, and to about 0.03 electron. In our tests such counts followed large changes of a gradient, but not always those of about 10%.", "Where the asymmetry is near 1, Vzz's sign and axis say little."]}, "run_times": {"this_property": ["r²SCAN+rVV10 single point with electric field gradients (50 atoms, 72 k-points): 25 s on 16 vCPUs (AMD EPYC).", "r²SCAN+rVV10 single point (50 atoms, 72 k-points): 28 s on 16 vCPUs (AMD EPYC).", "Together these used 14 vCPU-minutes."]}}